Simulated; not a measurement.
{"formula": "C10H5F3N4S", "space_group": "P-1", "property": "electric field gradients and quadrupole couplings", "method": {"name": "r²SCAN+rVV10", "program": "dft", "known_error": "In our tests on 74 crystals, 83 quadrupole couplings of various elements lay typically 10% from the measured ones, and within 25% four times in five, though small ones can be far off."}, "notes": ["The gradients are for atoms at rest. Vzz is the tensor's principal value of largest size. A coupling is the size of eQVzz/h, for the isotope's tabulated quadrupole moment Q (Stone, IAEA, INDC(NDS)-0833, 2021). A site's number counts its element's sites in the structure's order.", "Our tests had no ²H, and no ¹⁴N in a molecule. Where water or a CH₃, NH₃ or NH₄ group turns, a measured coupling is an average, and can be far smaller.", "The remaining notes are on the crystal's structure and ground state.", "In a crystal of molecules, the gap in r²SCAN+rVV10 was typically 35 to 45% narrower than by G₀W₀ in our tests."], "caution": "Some of these results are doubtful; see the notes after them.", "structure": {"cell": {"a": 7.059, "b": 7.776, "c": 9.65, "alpha": 109.05, "beta": 88.63, "gamma": 100.98}, "sites": [["C", "2i", 0.0037, 0.3493, 0.2126], ["C", "2i", 0.0009, 0.7742, 0.0528], ["C", "2i", 0.0849, 0.6759, 0.9217], ["C", "2i", 0.1687, 0.1599, 0.9605], ["C", "2i", 0.1685, 0.2817, 0.2256], ["C", "2i", 0.1928, 0.8801, 0.4917], ["C", "2i", 0.2392, 0.7476, 0.1915], ["C", "2i", 0.2484, 0.1841, 0.0952], ["C", "2i", 0.2495, 0.3098, 0.3651], ["C", "2i", 0.2571, 0.6096, 0.942], ["H", "2i", 0.0479, 0.7985, 0.4611], ["H", "2i", 0.1965, 0.0249, 0.5048], ["H", "2i", 0.2441, 0.8697, 0.5935], ["H", "2i", 0.3019, 0.4633, 0.7261], ["H", "2i", 0.4592, 0.4568, 0.861], ["N", "2i", 0.0778, 0.8097, 0.1882], ["N", "2i", 0.3084, 0.3355, 0.4824], ["N", "2i", 0.3307, 0.6498, 0.0774], ["N", "2i", 0.3473, 0.5069, 0.8326], ["S", "2i", 0.3581, 0.7847, 0.3574], ["F", "2i", 0.071, 0.5593, 0.6629], ["F", "2i", 0.2487, 0.0655, 0.8403], ["F", "2i", 0.4005, 0.1107, 0.1044]], "relaxed_in": "r²SCAN+rVV10", "starting_structure": "a measured one from the Crystallography Open Database"}, "values": {"sites": {"C1": {"Vzz_1e21_V_per_m2": -3.86, "asymmetry": 0.87}, "C2": {"Vzz_1e21_V_per_m2": 2.35, "asymmetry": 0.38}, "C3": {"Vzz_1e21_V_per_m2": 0.59, "asymmetry": 0.8}, "C4": {"Vzz_1e21_V_per_m2": 4.19, "asymmetry": 0.48}, "C5": {"Vzz_1e21_V_per_m2": 1.21, "asymmetry": 0.19}, "C6": {"Vzz_1e21_V_per_m2": 3.03, "asymmetry": 0.12}, "C7": {"Vzz_1e21_V_per_m2": 2.44, "asymmetry": 0.19}, "C8": {"Vzz_1e21_V_per_m2": 3.65, "asymmetry": 0.94}, "C9": {"Vzz_1e21_V_per_m2": -3.14, "asymmetry": 0.03}, "C10": {"Vzz_1e21_V_per_m2": 2.97, "asymmetry": 0.2}, "H1": {"Vzz_1e21_V_per_m2": 2.82, "asymmetry": 0.05, "isotope": "2H", "quadrupole_coupling_size_MHz": 0.195, "highest_NQR_line_MHz": 0.149}, "H2": {"Vzz_1e21_V_per_m2": 2.8, "asymmetry": 0.04, "isotope": "2H", "quadrupole_coupling_size_MHz": 0.194, "highest_NQR_line_MHz": 0.147}, "H3": {"Vzz_1e21_V_per_m2": 2.84, "asymmetry": 0.05, "isotope": "2H", "quadrupole_coupling_size_MHz": 0.196, "highest_NQR_line_MHz": 0.149}, "H4": {"Vzz_1e21_V_per_m2": 3.48, "asymmetry": 0.16, "isotope": "2H", "quadrupole_coupling_size_MHz": 0.241, "highest_NQR_line_MHz": 0.19}, "H5": {"Vzz_1e21_V_per_m2": 2.96, "asymmetry": 0.19, "isotope": "2H", "quadrupole_coupling_size_MHz": 0.204, "highest_NQR_line_MHz": 0.163}, "N1": {"Vzz_1e21_V_per_m2": -7.59, "asymmetry": 0.42, "Vzz_axis": "at 54° to its shortest bond (to C)", "isotope": "14N", "quadrupole_coupling_size_MHz": 3.75, "highest_NQR_line_MHz": 3.21}, "N2": {"Vzz_1e21_V_per_m2": -7.99, "asymmetry": 0.27, "Vzz_axis": "towards a neighbouring C", "isotope": "14N", "quadrupole_coupling_size_MHz": 3.95, "highest_NQR_line_MHz": 3.23}, "N3": {"Vzz_1e21_V_per_m2": -6.66, "asymmetry": 0.6, "Vzz_axis": "at 60° to its shortest bond (to C)", "isotope": "14N", "quadrupole_coupling_size_MHz": 3.29, "highest_NQR_line_MHz": 2.96}, "N4": {"Vzz_1e21_V_per_m2": -6.38, "asymmetry": 0.45, "Vzz_axis": "at 88° to the line to its nearest atom, an H", "isotope": "14N", "quadrupole_coupling_size_MHz": 3.15, "highest_NQR_line_MHz": 2.72}, "S": {"Vzz_1e21_V_per_m2": 19.5, "asymmetry": 1.0, "isotope": "33S", "quadrupole_coupling_size_MHz": 32.7, "highest_NQR_line_MHz": 18.9}, "F1": {"Vzz_1e21_V_per_m2": 27.6, "asymmetry": 0.2}, "F2": {"Vzz_1e21_V_per_m2": 28.8, "asymmetry": 0.16}, "F3": {"Vzz_1e21_V_per_m2": 28.4, "asymmetry": 0.2}}}, "ground_state": {"method": "r²SCAN+rVV10", "program": "dft", "energy_above_hull_meV_per_atom": 296, "magnetic_order": "none"}, "notes_on_the_results": {"notes": ["By Löwdin's projections, N1's p orbital along the axis of Vzz holds 1.59 electrons, and the two across it 1.19 each on average; N2's p orbital along the axis of Vzz holds 1.49 electrons, and the two across it 1.10 each on average; N3's p orbital along the axis of Vzz holds 1.57 electrons, and the two across it 1.22 each on average. These counts move charge from anions to cations, so they compare only between sites with like neighbours, and to about 0.03 electron. In our tests such counts followed large changes of a gradient, but not always those of about 10%.", "Where the asymmetry is near 1, Vzz's sign and axis say little.", "The remaining notes are on the crystal's structure and ground state.", "Its volume ends 8% smaller than in the measured structure from which it began. The calculation leaves out thermal and zero-point expansion."]}, "run_times": {"this_property": ["r²SCAN+rVV10 single point with electric field gradients (46 atoms, 96 k-points): 30 s on 16 vCPUs (Intel Xeon).", "r²SCAN+rVV10 single point (46 atoms, 96 k-points): 37 s on 16 vCPUs (Intel Xeon).", "Together these used 18 vCPU-minutes."]}}